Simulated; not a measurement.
{"formula": "SrAgAs", "space_group": "P6_3/mmc", "property": "effective masses", "method": {"name": "r²SCAN without spin–orbit coupling or phonons, as the bare bands' conductivity masses, averaged over each edge's carriers at 300 K", "program": "The DFT code and BoltzTraP2 26.3.1"}, "notes": ["A carrier's mass is the harmonic mean over directions.", "The distance to the next band is the least at one k-point, among the states within 0.1 eV of the edge.", "Spin–orbit coupling splits a degenerate valence top, and can make the holes' density-of-states mass lighter."], "caution": "Some of these results are doubtful; see the notes after them.", "values": {"electron_mass_mₑ": 0.029, "electron_masses_by_direction_mₑ": {"in the ab plane": 0.02, "along c": 0.27}, "electron_density_of_states_mass_mₑ": 0.039, "effective_density_of_conduction_states_at_300_K_per_cm3": 2e+17, "conduction_bottom_at": "Γ", "distance_to_the_next_conduction_band_eV": 0.58, "hole_mass_mₑ": 0.17, "hole_masses_by_direction_mₑ": {"in the ab plane": 0.13, "along c": 0.83}, "hole_density_of_states_mass_mₑ": 0.34, "effective_density_of_valence_states_at_300_K_per_cm3": 5.1e+18, "valence_top_at": "Γ", "distance_to_the_next_valence_band_eV": 0.0}, "structure": {"cell": {"a": 4.537, "c": 8.383}, "sites": [["Sr", "2a", 0, 0, 0], ["Ag", "2c", "1/3", "2/3", 0.25], ["As", "2d", "1/3", "2/3", 0.75]], "relaxed_in": "r²SCAN", "starting_structure": "a calculated one from the Open Quantum Materials Database"}, "ground_state": {"method": "r²SCAN", "program": "dft", "energy_above_hull_meV_per_atom": 0, "magnetic_order": "none"}, "notes_on_the_results": {"notes": ["Two bands meet at the valence top, to within 5 meV.", "The gap of these bands, 0.10 eV, is well under HSE06's with spin–orbit coupling, 0.29, so a light band's mass is probably too light.", "The remaining notes are on the crystal's structure and ground state.", "The crystal's relaxation began in space group Pnma with 12 atoms in the primitive cell, and ended within 0.03 Å of the higher symmetry of space group P6_3/mmc.", "Learned potentials relaxed some other structures of this formula and put them higher, and DFT didn't calculate them, so one may still be lower.", "In r²SCAN, a gap as narrow as this crystal's is often half the real one, or less."], "on_the_method": {"known_error": "These bands' gap is far from HSE06's, which our tests don't cover, and a light band's mass can then be off by a factor of two or more."}}, "run_times": {"this_property": ["r²SCAN single point with band energies, 4 runs (6 atoms, 196 k-points): from 8 s (bands at 36 k-points) to 12 s (bands at 66 k-points) on 4 vCPUs (AMD EPYC), summing to 38 s.", "r²SCAN single point with band energies, 2 runs (6 atoms, 196 k-points, bands at 320 k-points): 5 to 9 s each on 16 vCPUs (AMD EPYC).", "BoltzTraP2, band interpolation and Boltzmann transport (6 atoms, 5 bands, 192 irreducible k-points): 14 s on 4 vCPUs (AMD EPYC).", "Together these used 7.2 vCPU-minutes."]}}